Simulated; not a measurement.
{"fragment": "RuCl2(CO)3", "formula": "RuC3O3Cl2", "covered_by": "I*, 4 in the cell, or 4.1 a nm²", "face": "CsCl-type RuSi(110)", "about": "Part of a network of reactions for the thermal atomic layer deposition of RuSi on itself. The slab was cut from the crystal at rev-vdW-DF2's lattice (a = 2.931 Å), and is 6.3 Å thick, with its lowest 50% of atoms held and Ru and Si outermost. In rev-vdW-DF2 it had the lowest surface energy of 8 endings of 5 low-index faces that aren't polar, each in its smallest cell, at chemical potentials midway between those of the film's equilibria with its two neighbouring solids. In rev-vdW-DF2's tests of this slab with Cl, CO and an adatom, a finer k-mesh than the energies' moved an energy of adsorption by up to 0.03 eV (1.5%), a wider cell (where the site was the same) by 0.02 eV (1.1%), and more held layers by 0.04 eV (2.2%), where the percentages are of those energies' mean size. The film is taken to be this form of the crystal, though it may grow in another, or be amorphous.", "method": "Plane-wave PAW DFT in our DFT code. rev-vdW-DF2 made the structures and vibrations, from starts that learned potentials proposed, and r²SCAN+rVV10, optB88-vdW and RPBE are single points on those structures. optB88-vdW is close kin to rev-vdW-DF2, so their agreement shows little. RPBE has no dispersion, so it binds large fragments too weakly, to the slab and to each other. A star marks what is adsorbed. Energies are electronic, with no zero-point energy unless they say so. PET-MAD ran with D3 dispersion. The slab is Ru32Si32, with its lowest 32 atoms held, in a cell of 0.97 nm² by 27.5 Å, with a dipole correction. Its k-mesh is 2×2 shifted for structures and 3×3 for energies, which are extrapolated from a Gaussian smearing of 0.2 eV. Each energy had a search for lower electronic states. rev-vdW-DF2's also tested for a magnet, and the other methods have spin only where it found one. In a bond or a structure the slab's atoms are marked (s) and the layer's (l), and z is from the slab's highest atom under the layer alone. Atoms count as bonded within 1.22 times the sum of their covalent radii plus 0.1 Å, and hollows of different stacking aren't told apart. Wavenumbers are with the slab held still, so by the reduced mass the stretch of a bond to one of its atoms is too low, by up to about half where that atom is much the lighter. The layer is held still too, so the stretch of a heavy atom's bond to one of its light atoms can be several times too low. The layer's copies are spectators, and whatever the equation names is added to them. Every structure has that same count, which stay whole on the slab but are arranged anew, and its energy is taken against the layer alone, as its own search arranged it, which needn't be the lowest way. What is added can squeeze the spectators into the rest of a small cell, which can cost more than on a wide face at this coverage. Only a metal atom that is added, bare or in a complex, may bond to spectators, and not if one of its ligands is their like. Any other bond to one counts as another species, and so as another step. Whether such a layer would form, or last at a process's temperature, isn't tested here.", "the_layer_alone_in_rev-vdW-DF2": {"copies_by_their_bonds": {"I to 2 Ru and 1 Si": 4}}, "known_errors": ["Against 9 binding energies of H, O and small molecules on Ru, Rh and Ir, derived from measurements, the mean absolute error was 0.33 eV (29% of the mean size) in rev-vdW-DF2, 0.49 (43%) in r²SCAN+rVV10, 0.33 (29%) in optB88-vdW and 0.29 (25%) in RPBE. In rev-vdW-DF2, all of them were too strong. RPBE's error is mostly that of NH₃ and two alkanes, which it binds too weakly or not at all. In rev-vdW-DF2, 7 differences between them of over 0.2 eV (0.61 on average) were 25% off, and 100% had the right sign. So rev-vdW-DF2 missed our pass mark (0.2 eV and 25%, with differences under 50% off and 85% right in sign). Trends between faces are barely tested. No measured case had a halogen, a precursor or a large ligand, or was on Mo or a compound.", "In all 26 whole reactions that were checked against tabulated enthalpies (of metal halides, carbonyls and RuO₄), all four methods put the way from the gaseous precursor to the film too far uphill, by a mean 1.6 to 1.9 eV a molecule (47% to 57% of the mean size). Their spread doesn't show this error, and how it's shared among the steps is unknown.", "That check is of clean faces. Among spectators only two values were checked, water's binding among O on Ru and CO's barrier to burning among O on Rh (with 0.44 of a layer, against the measured 0.5), and the mean absolute error was 0.18 eV (20% of the mean size) in rev-vdW-DF2, 0.33 (37%) in r²SCAN+rVV10, 0.18 (21%) in optB88-vdW and 0.27 (30%) in RPBE. These are too few for a pass.", "A lower arrangement may exist. A fragment that is no step's reactant has seldom had such a start.", "Of 161 random states and tops on covered faces, a search twice as long from another seed found one lower by over 0.1 eV for 29 (18%), by 1.12 eV at most, and only a higher one for 25. It found one for 1 of the 2 that had none.", "In 14 random cases with no spin in the narrower cells, VASP's r²SCAN+rVV10 gave the saddles' heights over their two ends within 0.008 eV of this program's on average (1.0% of their mean size), and 0.04 eV at worst."], "search": "The learned potential PET-MAD relaxed 56 starts, and then 48 changes to the lowest. The starts brought the free molecule down onto the layer or into a hole in it, or took its poses from the clean face, so a lower form may lie behind a barrier. Some were set aside, as two spectators came within bonding distance (1 start). Another learned potential relaxed the lowest again. DFT relaxed 6 of the proposed structures.", "reaction": "RuCl2(CO)3(g) → RuCl2(CO)3*", "its_energy_eV": {"covered": {"rev-vdW-DF2": -1.77, "r²SCAN+rVV10": -1.96, "optB88-vdW": -1.94, "RPBE": -0.3, "range": "1.66 eV, 111% of their mean size (0.19 eV without RPBE)", "signs": "agree"}, "clean": {"rev-vdW-DF2": -3.15, "r²SCAN+rVV10": -3.37, "optB88-vdW": -3.1, "RPBE": -1.18}}, "rise_from_the_clean_face_eV": {"rev-vdW-DF2": 1.38, "r²SCAN+rVV10": 1.41, "optB88-vdW": 1.15, "RPBE": 0.88, "range": "0.53 eV, 44% of their mean size (0.26 eV without RPBE)", "signs": "agree"}, "entrance": "PET-MAD pressed the molecule through the layer onto the slab and lifted it off in several ways, and DFT relaxed only the highest point of the lowest one or two, with the height of its centre held and springs that keep its bonds from stretching far, which can raise it. A point whose layer then moved by over 0.8 Å is passed over, so the easiest way in may be lower. It lay 5.5 Å from the slab, and at -0.23 eV against the free molecule in rev-vdW-DF2. So no clear barrier over the gas was seen, but the potential may hide one further in.", "in_rev-vdW-DF2": {"bonded": "Cl to 1 Ru; Ru to a spectator's I", "bonded_on_the_clean_face": "Ru to 2 Ru and 1 Si; C to 1 Ru (×2); Cl to 1 Ru (×2)", "bonds_to_the_slab_Å": {"Cl8–Ru(s)": [2.51]}, "own_bonds_Å": {"Ru1–C2": 1.9, "C2–O3": 1.15, "Ru1–C4": 1.89, "C4–O5": 1.15, "Ru1–C6": 1.91, "C6–O7": 1.15, "Ru1–Cl8": 2.46, "Ru1–Cl9": 2.41}, "bader_charge_e": -0.31, "bader_charges_e": {"Ru1": 0.97, "C2": 0.99, "O3": -1.09, "C4": 1.01, "O5": -1.08, "C6": 1.03, "O7": -1.08, "Cl8": -0.51, "Cl9": -0.54}, "work_function_eV": {"the_layer_alone": 4.88, "with_it": 4.75}, "wavenumbers_cm-1": "20 41 49 58 67 75 83 88 97 105 134 141 180 284 310 432 436 450 451 466 482 543 560 594 2010 2023 2088", "to_the_nearest_spectators_Å": ["Ru1–I(l) 2.75", "Cl9–I(l) 3.53", "Cl9–I(l) 3.69"], "structure_Å": "Ru1 0.00 0.00 4.34; C2 1.57 -1.05 4.57; O3 2.51 -1.69 4.71; C4 -0.93 -0.83 5.75; O5 -1.50 -1.32 6.62; C6 0.59 1.46 5.42; O7 0.93 2.34 6.07; Cl8 1.12 1.15 2.48; Cl9 -2.01 1.24 3.87; Ru(s) 0.70 0.97 0.02; I(l) -0.97 -2.00 2.73; I(l) -1.39 4.37 2.36; I(l) -4.93 -0.46 2.38"}, "notes": ["RuCl2(CO)3* is bound differently on the clean face (Ru to 2 Ru and 1 Si; C to 1 Ru (×2); Cl to 1 Ru (×2)), so the two faces' values are of unlike states."], "run_times": ["a search for a fragment's layers with the learned potential PET-MAD (74 atoms): 927 s on 16 vCPUs (AMD EPYC).", "anneals by molecular dynamics, and relaxations with a learned potential, and not DFT (68 atoms): 90 s on one shared H100.", "relaxations with a learned potential, and not DFT, 2 runs (68 to 77 atoms): 1 s each on one shared H100.", "rev-vdW-DF2 relaxation of a slab in our DFT code, 10 runs (68 to 77 atoms): 54 to 301 s each on 16 vCPUs (AMD EPYC, Intel Xeon).", "rev-vdW-DF2 single point on a slab in our DFT code, with a search for lower electronic states, 8 runs (68 to 77 atoms): 17 to 1,001 s each on 16 vCPUs (AMD EPYC, Intel Xeon).", "a search for a fragment's poses with the learned potential PET-MAD (73 atoms): 981 s on 16 vCPUs (AMD EPYC).", "a search for a fragment's poses among spectators with the learned potential PET-MAD (77 atoms): 577 s on 16 vCPUs (AMD EPYC).", "r²SCAN+rVV10 single point on a slab in our DFT code, with a search for lower electronic states, 4 runs (68 to 77 atoms): 153 to 378 s each on 16 vCPUs (AMD EPYC, Intel Xeon).", "optB88-vdW single point on a slab in our DFT code, with a search for lower electronic states, 4 runs (68 to 77 atoms): 35 to 55 s each on 16 vCPUs (AMD EPYC, Intel Xeon).", "RPBE single point on a slab in our DFT code, with a search for lower electronic states, 4 runs (68 to 77 atoms): 27 to 56 s each on 16 vCPUs (AMD EPYC, Intel Xeon).", "rev-vdW-DF2 force constants of an adsorbate by finite differences in our DFT code, 2 runs (77 atoms): 303 to 417 s each on 16 vCPUs (AMD EPYC).", "rev-vdW-DF2 relaxation with a molecule's height held in our DFT code, with the learned potential PET-MAD choosing the steps, 2 runs (77 atoms): 138 to 156 s each on 16 vCPUs (AMD EPYC)."]}